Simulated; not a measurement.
{"subject": "Diffusion of one F adatom on W(110)", "series": ["Adatoms on W(110), in which the adatom changes", "F adatoms on metals' bcc (110) faces, in which the substrate's metal changes"], "substrate": "The cell has W₆₄ and one adatom, in 10.95 × 10.95 Å at 109°, and is 22.2 Å high. It was cut from the bcc crystal (a = 3.162 Å in r²SCAN+rVV10), with close-packed rows along x, and its lowest 32 atoms are held. The clean slab was relaxed in each semilocal method, also from one random shake, which found nothing lower by over 0.02 eV. No other reconstruction was tried, whatever the real face does.", "method": {"r²SCAN+rVV10": "Plane-wave PAW in the DFT code, with a cutoff of 570 eV (the middle of a smooth one), 3 × 3 k-points centred on Γ, Gaussian smearing of 0.15 eV extrapolated to zero, and a dipole correction. Sites and saddles were run without spin, unless a test of each found a lower magnetic state. Each site and saddle is converged to 0.03 eV/Å on DFT's own forces, and each saddle's DFT curvature along its path is negative or nearly zero, unless a doubt says otherwise. Forces had an SCF tolerance of 1e-6 eV an atom, which is looser than the default. Each energy had the default, and the program's search for lower electronic states.", "PBEsol": "Converged in the same way at its own lattice constant (-0.2%), with a cutoff of 510 eV. Its points began at r²SCAN+rVV10's, and it had no search of its own for other sites or paths.", "RPBE": "Converged in the same way at its own lattice constant (+1.1%), with a cutoff of 510 eV. r²SCAN+rVV10's points didn't give its barriers, so it had a search of its own, from those paths.", "search": "The learned potential PET-MAD-S v1.6.0, corrected to this case's 20 r²SCAN+rVV10 points, proposed the structures. From 6 unlike places it found 3 sites and traced 4 paths between sites. Exchange with the surface's atoms isn't covered. Every energy here is DFT's, but which sites a saddle joins, and the stability of each point in other directions, rest on that corrected potential.", "left_out": "The energies have no zero-point or thermal part, and no spin–orbit coupling. The cell is neutral, and the surface has no defects but those named."}, "known_errors": ["Against 87 measured barriers on flat faces, mostly of metals, r²SCAN+rVV10's median error is 26% (0.08 eV), more often too high than too low, which misses our mark of 20%. Between cases that share an adatom or a substrate and differ by over 0.1 eV, it has the right order in 169 of 186 pairs, with a mean error of 47% of the mean difference. The measurements have errors too, and those of different laboratories sometimes differ severalfold. On the 67 that all three have, the median errors are 25% in r²SCAN+rVV10, 26% in PBEsol and 19% in RPBE.", "Against 26 measured adsorption energies of metal atoms, nearly all on metals, r²SCAN+rVV10's median error is 26% (0.53 eV; always guessing the measured median gives 15%), and it binds too strongly in 21. That misses our mark of 10%.", "A harder search from other starts, begun on another potential, was made for 24 random cases of this sort. It changed none of 31 barriers by over 0.03 eV, and 2 more had a value in only one of the searches. Rearranged structures are only met by chance, and it met one over 0.1 eV below the usual search's lowest in 1 of those cases. In one its lowest site was 1.6 eV (20%) higher.", "In 15 random cases on flat metals, two more layers with a finer k-mesh and more vacuum changed barriers by a mean of 0.01 eV (2% of their mean size) and at most 0.03 eV, and adsorption energies by a mean of 0.04 eV (1% or less of their mean size) and at most 0.14 eV. In 1 case the larger cell gave no barrier. In one more the two cells' lowest sites were unlike structures, 2.8 eV apart.", "In 11 random cases on flat metals, a wider cell changed barriers by a mean of 0.01 eV (3% of their mean size) and at most 0.07 eV, and adsorption energies by a mean of 0.04 eV (1% of their mean size) and at most 0.11 eV. In one more the two cells' lowest sites were unlike structures, 1.1 eV apart."], "meanings": "An adsorption energy is from the clean slab and the free atom, and is negative where the atom binds. A barrier for hopping is the highest saddle on the lowest route that was found from the adatom's lowest site to a copy of it, less that site's energy. A structure counts as rearranged, and not as a site, if an atom of the slab has left its place, or if the adatom lies over 2 Å below where it would touch the slab from above (by covalent radii).", "energies_eV": {"barrier for hopping, in the easiest direction": {"r²SCAN+rVV10": 0.028, "PBEsol": 0.055, "RPBE": 0.165}, "barrier for hopping, in any other direction": {"r²SCAN+rVV10": 0.179, "PBEsol": 0.153, "RPBE": 0.165}, "adsorption energy": {"r²SCAN+rVV10": -4.999, "PBEsol": -5.246, "RPBE": -4.664}}, "agreement_between_methods": ["The barrier for hopping spans 0.137 eV among these 3 methods, or 166% of their mean size.", "The adsorption energy spans 0.582 eV among these 3 methods, or 12% of their mean size.", "They agree on the sign of each energy that more than one of them gives."], "rates_per_second": {"about": "At 25, 100, 250 and 400 °C, for crossing one copy of that saddle from the site that its barrier counts from, by transition-state theory with no tunnelling or recrossing. Every method takes r²SCAN+rVV10's prefactors, which treat the adatom alone, on a held slab, as a quantum harmonic oscillator. The prefactors haven't been checked against measurements, and an error of 0.1 eV in a barrier changes a rate 49-fold at 25 °C and 5.6-fold at 400 °C.", "hopping, in the easiest direction": {"prefactor": "2.9e12, 2.9e12, 2.8e12, 2.8e12 (from vibrations of 2.7, 6.5 and 12.5 THz at the site, and 6.4 and 12.2 THz across the saddle)", "note": "The barrier is under 3 kT from 25 °C in r²SCAN+rVV10 and PBEsol, and from 400 °C in RPBE. The motion is then no longer by separate hops, and the rate is only a scale.", "r²SCAN+rVV10": "9.7e11, 1.2e12, 1.5e12, 1.7e12", "PBEsol": "3.4e11, 5.2e11, 8.4e11, 1.1e12", "RPBE": "4.7e9, 1.7e10, 7.3e10, 1.6e11", "fastest_over_slowest": "2.1e2, 71, 21, 11"}, "hopping, in any other direction": {"prefactor": "5.0e12, 5.1e12, 5.2e12, 5.2e12 (from vibrations of 2.7, 6.5 and 12.5 THz at the site, and 2.7 and 15.5 THz across the saddle)", "note": "The barrier is under 3 kT from 400 °C in PBEsol and RPBE. The motion is then no longer by separate hops, and the rate is only a scale.", "r²SCAN+rVV10": "4.8e9, 2.0e10, 9.7e10, 2.4e11", "PBEsol": "1.3e10, 4.4e10, 1.7e11, 3.7e11", "RPBE": "8.2e9, 3.0e10, 1.3e11, 3.0e11", "fastest_over_slowest": "2.8, 2.2, 1.8, 1.6"}}, "routes_in_r²SCAN+rVV10": {"barrier for hopping, in the easiest direction": "The route runs along [001]. On the corrected potential the route has 4 moves, of 0.9, 0.9, 0.9 and 0.9 Å, and advances by (1.8, 2.6) Å.", "barrier for hopping, in any other direction": "The route runs across [001]. On the corrected potential the route has 2 moves, of 1.4 and 1.5 Å, and advances by (2.7, 0.0) Å."}, "sites_and_saddles_in_r²SCAN+rVV10": {"lowest site": {"place": "a short bridge", "nearest_neighbours_A": "1 W at 2.12, 1 W at 2.13", "height_over_the_clean_slab's_outermost_atom_A": 1.67, "most_displaced_atom_of_the_slab": "W, by 0.07 Å", "adatom's_Bader_charge_e": -0.73, "adatom's_Hirshfeld_moment_muB": 0.0, "change_in_the_work_function_eV": 0.03, "atoms_around_the_adatom_A": "F 0.00 0.00 0.00; W 1.39 -0.03 -1.61; W -1.39 0.02 -1.61; W 0.47 2.64 -1.70; W -0.47 -2.65 -1.70; W -2.27 2.58 -1.68; W 2.27 -2.60 -1.68; W -0.45 1.28 -3.82; W 0.45 -1.29 -3.82"}, "saddle of the hop in the easiest direction": {"energy_over_the_lowest_site_eV": 0.028, "place": "0.4 Å from a threefold site", "nearest_neighbours_A": "1 W at 2.10, 1 W at 2.20", "height_over_the_clean_slab's_outermost_atom_A": 1.58, "most_displaced_atom_of_the_slab": "W, by 0.06 Å", "adatom's_Bader_charge_e": -0.74, "adatom's_Hirshfeld_moment_muB": 0.0, "change_in_the_work_function_eV": 0.0, "adatom's_rough_share_of_the_motion_along_the_path": 0.95, "atoms_around_the_adatom_A": "F 0.00 0.00 0.00; W 1.31 -0.54 -1.55; W -1.49 -0.49 -1.54; W 0.36 2.14 -1.58; W -0.56 -3.12 -1.60; W -2.40 2.11 -1.59; W -0.55 0.78 -3.72; W 3.12 2.09 -1.59; W 2.17 -3.08 -1.59; W 0.36 -1.79 -3.73"}, "saddle of the hop in another direction": {"energy_over_the_lowest_site_eV": 0.179, "place": "0.6 Å from a short bridge", "nearest_neighbours_A": "1 W at 1.94", "height_over_the_clean_slab's_outermost_atom_A": 1.92, "most_displaced_atom_of_the_slab": "W, by 0.15 Å", "adatom's_Bader_charge_e": -0.7, "adatom's_Hirshfeld_moment_muB": 0.0, "change_in_the_work_function_eV": 0.11, "adatom's_rough_share_of_the_motion_along_the_path": 0.89, "atoms_around_the_adatom_A": "F 0.00 0.00 0.00; W -0.76 0.21 -1.77; W 2.02 0.19 -1.91; W 0.16 -2.43 -1.94; W 1.09 2.81 -1.94; W -1.65 2.78 -1.93; W -3.47 0.18 -1.93; W -2.59 -2.40 -1.93"}, "other site 1": {"energy_over_the_lowest_site_eV": 0.015, "place": "a threefold site", "nearest_neighbours_A": "1 W at 2.11, 1 W at 2.32, 1 W at 2.33", "height_over_the_clean_slab's_outermost_atom_A": 1.49, "most_displaced_atom_of_the_slab": "W, by 0.06 Å", "adatom's_Bader_charge_e": -0.75, "adatom's_Hirshfeld_moment_muB": 0.0, "change_in_the_work_function_eV": -0.03, "atoms_around_the_adatom_A": "F 0.00 0.00 0.00; W -1.23 0.87 -1.48; W 1.60 0.83 -1.47; W -0.25 -1.79 -1.47; W 2.52 -1.79 -1.50; W 0.64 -0.46 -3.64; W 0.65 3.43 -1.50; W -3.02 -1.76 -1.50"}, "other site 2": {"energy_over_the_lowest_site_eV": 0.066, "place": "the site atop an atom", "nearest_neighbours_A": "1 W at 1.88", "height_over_the_clean_slab's_outermost_atom_A": 2.14, "most_displaced_atom_of_the_slab": "W, by 0.26 Å", "adatom's_Bader_charge_e": -0.66, "adatom's_Hirshfeld_moment_muB": 0.0, "change_in_the_work_function_eV": 0.15, "atoms_around_the_adatom_A": "F 0.00 0.00 0.00; W 0.00 0.00 -1.88; W 0.90 -2.59 -2.16; W 2.75 0.02 -2.16; W -2.75 -0.01 -2.16; W -0.90 2.60 -2.16; W -1.84 -2.59 -2.16; W 1.84 2.60 -2.16"}}, "in_the_other_searches": {"RPBE": {"lowest site": {"place": "the site atop an atom", "nearest_neighbours_A": "1 W at 1.91", "size_of_the_adatom's_moment_muB": 0.0}, "saddle of the easiest hop": {"place": "0.5 Å from a short bridge", "nearest_neighbours_A": "1 W at 2.00", "size_of_the_adatom's_moment_muB": 0.0}}}, "clean_surface": {"work_function_eV": {"r²SCAN+rVV10": 4.98, "PBEsol": 4.91, "RPBE": 4.67}, "top_layer's_d_band_centre_from_the_Fermi_level_eV": {"r²SCAN+rVV10": {"W": 0.0}}}, "free_atom": {"moment_muB": {"r²SCAN+rVV10": 1.0, "PBEsol": 1.0, "RPBE": 1.0}}, "run_times": ["r²SCAN+rVV10 relaxation of a bulk metal in the DFT code (1 atoms): 9 s on 8 vCPUs (AMD EPYC).", "r²SCAN+rVV10 relaxation of a clean slab (64 atoms): 432 s on 16 vCPUs (AMD EPYC).", "search for sites and paths on the learned potential PET-MAD-S v1.6.0 (65 atoms): 136 s on 8 vCPUs (Intel Xeon).", "r²SCAN+rVV10 single points that steer the search in the DFT code, 3 runs (65 atoms): 53 to 169 s each on 16 vCPUs (AMD EPYC, Intel Xeon).", "search for sites and paths on the learned potential PET-MAD-S v1.6.0, corrected to the DFT points so far, 6 runs (65 atoms): 130 to 297 s each on 8 vCPUs (AMD EPYC, Intel Xeon).", "r²SCAN+rVV10 points that settle a minimum, and its search for lower states, in the DFT code, 3 runs (65 atoms): 1,137 to 1,367 s each on 16 vCPUs (AMD EPYC, Intel Xeon).", "r²SCAN+rVV10 points that settle a saddle, and its search for lower states, in the DFT code, 2 runs (65 atoms): 598 to 1,119 s each on 16 vCPUs (AMD EPYC, Intel Xeon).", "r²SCAN+rVV10 single point of a clean slab, with the search for lower states, in the DFT code (64 atoms): 487 s on 16 vCPUs (AMD EPYC).", "r²SCAN+rVV10 states of a free atom in the DFT code (1 atoms): 36 s on 8 vCPUs (AMD EPYC).", "r²SCAN+rVV10 single points for the adatom's vibrations in the DFT code, 3 runs (65 atoms): 373 to 1,000 s each on 16 vCPUs (AMD EPYC 9755, Intel Xeon).", "PBEsol relaxation of a bulk metal in the DFT code (1 atoms): 8 s on 8 vCPUs (AMD EPYC).", "PBEsol relaxation of a clean slab, 2 runs (64 atoms): 22 to 196 s each on 16 vCPUs (AMD EPYC).", "PBEsol single point of a clean slab, with the search for lower states, in the DFT code (64 atoms): 266 s on 16 vCPUs (AMD EPYC).", "PBEsol states of a free atom in the DFT code (1 atoms): 11 s on 8 vCPUs (AMD EPYC).", "PBEsol points that settle a minimum, and its search for lower states, in the DFT code, 3 runs (65 atoms): 270 to 988 s each on 16 vCPUs (AMD EPYC, Intel Xeon 6975P-C, Intel Xeon Platinum 8259CL).", "PBEsol points that settle a saddle, and its search for lower states, in the DFT code, 2 runs (65 atoms): 489 to 579 s each on 16 vCPUs (Intel Xeon, Intel Xeon 6975P-C).", "RPBE relaxation of a bulk metal in the DFT code (1 atoms): 7 s on 8 vCPUs (AMD EPYC).", "RPBE relaxation of a clean slab, 2 runs (64 atoms): 18 to 209 s each on 16 vCPUs (AMD EPYC).", "RPBE single point of a clean slab, with the search for lower states, in the DFT code (64 atoms): 380 s on 16 vCPUs (AMD EPYC).", "RPBE states of a free atom in the DFT code (1 atoms): 22 s on 8 vCPUs (AMD EPYC 9755).", "RPBE points that settle a minimum, and its search for lower states, in the DFT code, 3 runs (65 atoms): 457 to 726 s each on 16 vCPUs (Intel Xeon).", "RPBE points that settle a saddle, and its search for lower states, in the DFT code, 2 runs (65 atoms): 565 to 3,130 s each on 16 vCPUs (Intel Xeon, Intel Xeon 6975P-C).", "RPBE single points that steer the search in the DFT code (65 atoms): 105 s on 16 vCPUs (Intel Xeon)."]}